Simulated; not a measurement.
{"formula": "U2Fe3IrP4", "space_group": "P-4m2", "property": "vacancy", "of": {"defect": "Ir vacancy", "charge": 0}, "method": {"name": "r²SCAN supercell, relaxed in a fixed cell", "program": "dft", "known_error": "In 25 pure metals the vacancy's energy was 0.3 eV from the measured one on average and up to 1.1 eV off; no alloy or metallic compound was checked, and of magnetic compounds only two oxides, whose O vacancies were 0.3 and 0.9 eV too high."}, "notes": ["The values leave out spin–orbit coupling.", "The remaining notes are on the crystal's structure and ground state.", "r²SCAN puts the magnetic metals Cr, Fe and Co too low in energy beside many of their compounds, so one that has been made can seem unstable, most of all where that element is among its competing phases.", "A partly filled 5f shell has several states in r²SCAN, and a calculation can end in one that is up to 0.1 eV per atom above the lowest, with another gap and another ranking of the magnetic orders. In our tests, r²SCAN's volumes for metals with moments on uranium ran from 4% too small to 7% too large.", "DFT can miss strong correlation in the 5f bands of uranium, so the real states at the Fermi level may be quite different.", "r²SCAN can give a metal moments that are too large, or that the real one lacks, and can choose the wrong order."], "caution": "The crystal's structure or ground state is in some doubt; see the notes after the results.", "structure": {"cell": {"a": 3.977, "c": 9.019}, "sites": [["U", "2g", 0, 0.5, 0.2639], ["Fe", "1a", 0, 0, 0], ["Fe", "2g", 0, 0.5, 0.6141], ["Ir", "1b", 0.5, 0.5, 0], ["P", "1c", 0.5, 0.5, 0.5], ["P", "1d", 0, 0, 0.5], ["P", "2g", 0, 0.5, 0.8571]], "relaxed_in": "r²SCAN", "starting_structure": "a calculated one from the Alexandria database"}, "values": {"formation_energy_with_its_atom_put_in_its_element_eV": null, "element_as": null, "change_of_net_moment_muB": null}, "ground_state": {"method": "r²SCAN", "program": "dft", "energy_above_hull_meV_per_atom": 58, "magnetic_order": "antiferromagnetic"}, "notes_on_the_results": {"notes": ["Its energy isn't settled. It changes the moments of atoms over 5.0 Å away by up to 1.0 μB, so the supercell has left the crystal's magnetic state. In a supercell of 80 atoms that repeats every 11.2 Å, the calculation gave 1.80 eV for the vacancy, against fcc Ir (space group Fm-3m). The cell's net moment changed by 1.45 μB. A lone vacancy's energy in this crystal may be very different, so nothing here counts as a value. A learned potential (PET-OMat) gave DFT its first guess.", "The remaining notes are on the crystal's structure and ground state.", "The ground state's moments on uranium are the spins alone, without the orbital moments that spin–orbit coupling brings. The real moments on uranium, and their order, may be quite different, and in many such metals they vanish.", "In its magnetic order, a distortion strains the crystal by up to 0.3%, which is averaged out in the structure that is given."]}, "run_times": {"this_property": ["The learned potential PET-OMat, relaxations of a supercell with a vacancy (79 atoms, 1 defect position): 49 s on 16 vCPUs (Intel Xeon).", "r²SCAN relaxation in a fixed cell, 2 runs (16 k-points, spin-polarised): 9.6 min (80 atoms, 11 steps) and 13 min (79 atoms, 7 steps) on 16 vCPUs (Intel Xeon).", "r²SCAN single point, 3 runs (spin-polarised): from 2.8 min (20 atoms, 500 k-points) to 27 min (79 atoms, 5×5×5 k-mesh) on 16 vCPUs (Intel Xeon), summing to 34 min.", "r²SCAN single point (20 atoms, 64 k-points, spin-polarised): 58 s on 4 vCPUs (Intel Xeon).", "Together these used 15 vCPU-hours.", "Its runs, timed or not, include those on the perfect crystal, but not any shared ones behind its element's energy."]}}